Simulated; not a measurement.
{"formula": "Ag2MgCr2O8", "space_group": "Amm2", "property": "electric field gradients and quadrupole couplings", "method": {"name": "r²SCAN", "program": "dft", "known_error": "In our tests on 74 crystals, 83 quadrupole couplings of various elements lay typically 10% from the measured ones, and within 25% four times in five, though small ones can be far off."}, "notes": ["The gradients are for atoms at rest. Vzz is the tensor's principal value of largest size. A coupling is the size of eQVzz/h, for the isotope's tabulated quadrupole moment Q (Stone, IAEA, INDC(NDS)-0833, 2021). A site's number counts its element's sites in the structure's order.", "The remaining notes are on the crystal's structure and ground state.", "The gap in r²SCAN is typically 20 to 30% too narrow, by our tests."], "caution": "Some of these results are doubtful; see the notes after them.", "structure": {"cell": {"a": 6.392, "b": 6.246, "c": 8.988}, "sites": [["Ag", "4c", 0.2611, 0, 0], ["Mg", "2a", 0, 0, 0.3453], ["Cr", "2a", 0, 0, 0.6438], ["Cr", "2b", 0.5, 0, 0.362], ["O", "4c", 0.2042, 0, 0.7488], ["O", "4c", 0.2786, 0, 0.2579], ["O", "4d", 0, 0.2089, 0.5233], ["O", "4e", 0.5, 0.2099, 0.4674]], "relaxed_in": "r²SCAN", "starting_structure": "a calculated one from the Materials Project"}, "values": {"sites": {"Ag": {"Vzz_1e21_V_per_m2": 4.02, "asymmetry": 0.94}, "Mg": {"Vzz_1e21_V_per_m2": -2.67, "asymmetry": 0.59, "Vzz_axis": "along a", "isotope": "25Mg", "quadrupole_coupling_size_MHz": 12.9, "highest_NQR_line_MHz": 3.64}, "Cr1": {"Vzz_1e21_V_per_m2": 4.03, "asymmetry": 0.25, "isotope": "53Cr", "quadrupole_coupling_size_MHz": 14.6, "highest_NQR_line_MHz": 7.38}, "Cr2": {"Vzz_1e21_V_per_m2": 1.97, "asymmetry": 0.16, "isotope": "53Cr", "quadrupole_coupling_size_MHz": 7.15, "highest_NQR_line_MHz": 3.59}, "O1": {"Vzz_1e21_V_per_m2": -2.89, "asymmetry": 0.87, "isotope": "17O", "quadrupole_coupling_size_MHz": 1.79, "highest_NQR_line_MHz": 0.483}, "O2": {"Vzz_1e21_V_per_m2": -5.32, "asymmetry": 0.96, "isotope": "17O", "quadrupole_coupling_size_MHz": 3.29, "highest_NQR_line_MHz": 0.877}, "O3": {"Vzz_1e21_V_per_m2": 3.93, "asymmetry": 0.84, "isotope": "17O", "quadrupole_coupling_size_MHz": 2.43, "highest_NQR_line_MHz": 0.66}, "O4": {"Vzz_1e21_V_per_m2": -4.37, "asymmetry": 0.8, "isotope": "17O", "quadrupole_coupling_size_MHz": 2.7, "highest_NQR_line_MHz": 0.74}}}, "ground_state": {"method": "r²SCAN", "program": "dft", "energy_above_hull_meV_per_atom": 91, "magnetic_order": "none"}, "notes_on_the_results": {"notes": ["Where the asymmetry is near 1, Vzz's sign and axis say little."]}, "run_times": {"this_property": ["r²SCAN single point with electric field gradients (13 atoms, 216 k-points): 24 s on 4 vCPUs (AMD EPYC)."]}}